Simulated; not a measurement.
{"formula": "Ba2NiRh3Sn4", "space_group": "P-4m2", "property": "optical response and colour of a metal", "method": {"name": "r²SCAN", "program": "dft", "known_error": "In our tests on 21 metals, its reflectance near 633 nm missed the measured one by 4 percentage points in the median, but by 19 to 28 in copper, TiN and AuAl₂, and in an earlier test by 38 in VN."}, "notes": ["The spectrum is that of independent particles, without local fields or spin–orbit coupling. The free electrons' damping isn't calculated, but taken as 0.1 eV. The transitions between bands are smeared by 0.1 eV, and their lifetimes, which would smooth peaks and dips, are left out.", "A reflectance is a flat surface's at normal incidence, and the colour is that of its mirror reflection in daylight. They and ε are means over polarisations. The film is free-standing and has that mean ε, and the sunlight is AM1.5G. The sphere is far smaller than the wavelength, and a value for a range is a mean over photon energy.", "The lowest plasmon is taken as the first energy at which ε₁ rises through zero with an ε₂ under 2, or under 5 if that zero is sharp. The strongest peak of energy loss can lie far higher. Over 8 eV ε₁ often grazes zero, so the plasmon can be many eV wide, and another zero could have counted. Its energy hasn't been tested against measurement."], "structure": {"cell": {"a": 4.671, "c": 10.636}, "sites": [["Ba", "2g", 0, 0.5, 0.2414], ["Ni", "1a", 0, 0, 0], ["Rh", "1b", 0.5, 0.5, 0], ["Rh", "2g", 0, 0.5, 0.6276], ["Sn", "1c", 0.5, 0.5, 0.5], ["Sn", "1d", 0, 0, 0.5], ["Sn", "2g", 0, 0.5, 0.886]], "relaxed_in": "r²SCAN", "starting_structure": "a calculated one from the Alexandria database"}, "values": {"unscreened_plasma_energy_of_free_electrons_eV": 3.84, "least_unscreened_plasma_energy_over_polarisations_eV": 1.99, "polarisation_of_plasmon_and_onset": "across c", "lowest_plasmon_eV": 11.34, "interband_onset_eV": null, "reflectance_percent": {"450 nm": 44, "550 nm": 55, "633 nm": 58, "650 nm": 59}, "permittivity_at_633_nm": {"ε1": -6.2, "ε2": 13}, "interband_ε2": {"0.5 eV": 69, "0.75 eV": 45, "1 eV": 31, "1.25 eV": 22, "1.5 eV": 15, "2 eV": 12, "3 eV": 6.2, "5 eV": 6.0}, "plasmonic_quality_−ε1/ε2_at_633_nm": 0.49, "colour_CIELAB": {"L*": 79, "a*": 0, "b*": 10, "C*": 10}, "sunlight_absorbed_by_an_opaque_piece_percent": 39, "daylight_through_a_10_nm_film_percent": 38, "width_of_hyperbolic_range_eV": 0.0, "absorption_of_a_small_sphere_in_water_um2_per_um3": {"400 to 700 nm": 30, "700 to 1350 nm": 6.7}, "mean_interband_ε2_from_800_to_2500_nm": 34}, "ground_state": {"method": "r²SCAN", "program": "dft", "energy_above_hull_meV_per_atom": 59, "magnetic_order": "none"}, "notes_on_the_results": {"notes": ["The free electrons' plasma energy is 3.84 eV (4.5 across c and 2.0 along c). The plasmon is given for light polarised across c, where the crystal conducts best. That polarisation's ε₁ first rises through zero at 3.45 eV, but with an ε₂ of 5.3 that is too damped to count as a plasmon. The lowest zero that is sharp, or has little loss, is the plasmon at 11.34 eV.", "Up to 8 eV, the mean ε₂ of the transitions between bands has a local peak of 6.9 at 4.7 eV. For light polarised across c, the ε₂ of the transitions between bands is already over 1 at 0.3 eV, the lowest energy that is looked at, so no onset is given. A clear window, in which it stays under 1 just above the plasmon, is looked for only where the plasmon lies under 5 eV.", "Between 0.5 and 5 eV, a small sphere of it in water absorbs with its most prominent peak at 3.40 eV, where its cross-section for each volume is 47 μm² per μm³ and ε is −0.32 + 5.6i for the polarisation that absorbs most. By 5 eV that cross-section has risen further, to 58. The sphere's plasmon needs ε₁ near −3.5 and a small ε₂.", "From 6.61 eV to 7.24 eV, ε₁ is negative for one polarisation and positive for another, and that is the widest of several such stretches. But to count as hyperbolic it has to be larger in size than ε₂ in both, and no such range is 0.05 eV wide. Within that stretch it comes nearest at 6.92 eV, where ε is −0.96 + 6.0i across c and 0.62 + 5.2i along c."]}, "run_times": {"this_property": ["r²SCAN single point with independent-particle optics (10 atoms, 256 k-points, 128-point k-mesh for the optics, 173 bands, k·p interpolation between the k-points): 2.4 min on 4 vCPUs (AMD EPYC)."]}}